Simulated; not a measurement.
{"formula": "La2CoTiO6", "space_group": "P2_1/c", "property": "infrared spectrum", "method": {"name": "r²SCAN+U (U = 2.3 eV on Co and 1.4 eV on Ti), from the harmonic vibrations at Γ and the Born charges, with those charges from Berry phases, and with the electronic permittivity in HSE06", "program": "dft", "known_error": "In our tests of r²SCAN on 200 measured infrared and Raman lines of 41 crystals, half of the frequencies were within 1.6% and nine in ten within 7%, soft ones worst, but no intensity was compared with a measurement; none of those tests was on a magnet."}, "notes": ["By symmetry, the optical modes are 12Ag + 12Bg, seen in Raman spectra alone; and 17Au + 16Bu, seen in infrared spectra alone.", "Only a few kinds of bond are examined in naming a mode's motion, so it may also stretch others.", "The lines are at their harmonic, transverse frequencies. Stability away from Γ wasn't calculated. Intensities are areas, averaged over directions and for a mole of the formula as it's written. A relative one has the largest as 100, and is null where symmetry forbids the line. Brackets give the direction of the field that is absorbed. Only the main shares of the kinetic energy are given.", "The remaining notes are on the crystal's structure and ground state.", "In our tests on oxides, the gap in r²SCAN with a U missed measured ones by 0.5 eV on average, and was about as often too wide as too narrow.", "r²SCAN+U can choose the wrong magnetic order, or give one to a crystal that really has none."], "caution": "Some of these results are doubtful; see the notes after them.", "structure": {"cell": {"a": 5.561, "b": 5.64, "c": 9.644, "beta": 125.1}, "sites": [["La", "4e", 0.2578, 0.0412, 0.7494], ["Co", "2a", 0, 0, 0], ["Ti", "2d", 0.5, 0, 0.5], ["O", "4e", 0.1771, 0.0213, 0.2587], ["O", "4e", 0.2614, 0.7025, 0.0418], ["O", "4e", 0.3445, 0.2192, 0.0452]], "relaxed_in": "r²SCAN+U (U = 2.3 eV on Co and 1.4 eV on Ti)", "starting_structure": "a calculated one from the Open Quantum Materials Database"}, "values": {"infrared_active_lines": 33, "strongest_line_cm-1": 244, "its_intensity_km_per_mol": 1137, "total_intensity_km_per_mol": 11687, "highest_polar_longitudinal_frequency_cm-1": 677, "lines": [{"frequency_cm-1": 83, "symmetry": "Au (∥ b)", "relative_intensity": 0, "raman_active": false, "kinetic_energy": "La 91%"}, {"frequency_cm-1": 94, "symmetry": "Ag", "relative_intensity": null, "raman_active": true, "kinetic_energy": "La 92%"}, {"frequency_cm-1": 102, "symmetry": "Bg", "relative_intensity": null, "raman_active": true, "kinetic_energy": "La 96%"}, {"frequency_cm-1": 104, "symmetry": "Au (∥ b)", "relative_intensity": 0, "raman_active": false, "kinetic_energy": "La 83%"}, {"frequency_cm-1": 104, "symmetry": "Bu (⊥ b)", "relative_intensity": 2, "raman_active": false, "kinetic_energy": "La 86%"}, {"frequency_cm-1": 128, "symmetry": "Ag", "relative_intensity": null, "raman_active": true, "kinetic_energy": "La 69%, O 31%"}, {"frequency_cm-1": 134, "symmetry": "Ag", "relative_intensity": null, "raman_active": true, "kinetic_energy": "La 97%"}, {"frequency_cm-1": 143, "symmetry": "Bg", "relative_intensity": null, "raman_active": true, "kinetic_energy": "La 99%"}, {"frequency_cm-1": 154, "symmetry": "Bu (⊥ b)", "relative_intensity": 60, "raman_active": false, "kinetic_energy": "La 37%, O 37%, Co 18%"}, {"frequency_cm-1": 158, "symmetry": "Bu (⊥ b)", "relative_intensity": 47, "raman_active": false, "kinetic_energy": "Co 30%, O 29%, La 28%"}, {"frequency_cm-1": 160, "symmetry": "Bg", "relative_intensity": null, "raman_active": true, "kinetic_energy": "O 54%, La 46%"}, {"frequency_cm-1": 160, "symmetry": "Au (∥ b)", "relative_intensity": 53, "raman_active": false, "kinetic_energy": "La 30%, O 30%, Co 26%"}, {"frequency_cm-1": 164, "symmetry": "Au (∥ b)", "relative_intensity": 12, "raman_active": false, "kinetic_energy": "Co 49%, O 27%, La 16%"}, {"frequency_cm-1": 165, "symmetry": "Bu (⊥ b)", "relative_intensity": 10, "raman_active": false, "kinetic_energy": "Co 51%, O 22%"}, {"frequency_cm-1": 168, "symmetry": "Bg", "relative_intensity": null, "raman_active": true, "kinetic_energy": "O 60%, La 40%"}, {"frequency_cm-1": 187, "symmetry": "Ag", "relative_intensity": null, "raman_active": true, "kinetic_energy": "O 63%, La 37%"}, {"frequency_cm-1": 191, "symmetry": "Bg", "relative_intensity": null, "raman_active": true, "kinetic_energy": "O 94%"}, {"frequency_cm-1": 191, "symmetry": "Au (∥ b)", "relative_intensity": 4, "raman_active": false, "kinetic_energy": "Co 78%"}, {"frequency_cm-1": 230, "symmetry": "Au (∥ b)", "relative_intensity": 37, "raman_active": false, "kinetic_energy": "O 63%, Ti 25%"}, {"frequency_cm-1": 234, "symmetry": "Bu (⊥ b)", "relative_intensity": 4, "raman_active": false, "kinetic_energy": "O 55%, Co 28%"}, {"frequency_cm-1": 242, "symmetry": "Au (∥ b)", "relative_intensity": 51, "raman_active": false, "kinetic_energy": "O 59%, Co 38%"}, {"frequency_cm-1": 244, "symmetry": "Bu (⊥ b)", "relative_intensity": 100, "raman_active": false, "kinetic_energy": "Co 50%, O 47%"}, {"frequency_cm-1": 249, "symmetry": "Au (∥ b)", "relative_intensity": 29, "raman_active": false, "kinetic_energy": "O 51%, Co 45%"}, {"frequency_cm-1": 251, "symmetry": "Ag", "relative_intensity": null, "raman_active": true, "kinetic_energy": "O 98%"}, {"frequency_cm-1": 256, "symmetry": "Bu (⊥ b)", "relative_intensity": 77, "raman_active": false, "kinetic_energy": "Co 62%, O 32%"}, {"frequency_cm-1": 284, "symmetry": "Au (∥ b)", "relative_intensity": 1, "raman_active": false, "kinetic_energy": "O 72%"}, {"frequency_cm-1": 287, "symmetry": "Au (∥ b)", "relative_intensity": 1, "raman_active": false, "kinetic_energy": "O 59%, Ti 32%"}, {"frequency_cm-1": 288, "symmetry": "Bu (⊥ b)", "relative_intensity": 24, "raman_active": false, "kinetic_energy": "O 85%"}, {"frequency_cm-1": 288, "symmetry": "Bg", "relative_intensity": null, "raman_active": true, "kinetic_energy": "O 91%"}, {"frequency_cm-1": 304, "symmetry": "Ag", "relative_intensity": null, "raman_active": true, "kinetic_energy": "O 98%"}, {"frequency_cm-1": 315, "symmetry": "Bu (⊥ b)", "relative_intensity": 10, "raman_active": false, "kinetic_energy": "O 75%, Ti 15%"}, {"frequency_cm-1": 330, "symmetry": "Au (∥ b)", "relative_intensity": 3, "raman_active": false, "kinetic_energy": "O 69%, Ti 23%"}, {"frequency_cm-1": 346, "symmetry": "Ag", "relative_intensity": null, "raman_active": true, "kinetic_energy": "O 99%"}, {"frequency_cm-1": 349, "symmetry": "Bu (⊥ b)", "relative_intensity": 82, "raman_active": false, "kinetic_energy": "Ti 49%, O 42%"}, {"frequency_cm-1": 359, "symmetry": "Au (∥ b)", "relative_intensity": 83, "raman_active": false, "kinetic_energy": "Ti 68%, O 28%"}, {"frequency_cm-1": 362, "symmetry": "Bu (⊥ b)", "relative_intensity": 98, "raman_active": false, "kinetic_energy": "Ti 64%, O 33%"}, {"frequency_cm-1": 365, "symmetry": "Bu (⊥ b)", "relative_intensity": 81, "raman_active": false, "kinetic_energy": "Ti 52%, O 42%"}, {"frequency_cm-1": 371, "symmetry": "Bg", "relative_intensity": null, "raman_active": true, "kinetic_energy": "O 98%"}, {"frequency_cm-1": 413, "symmetry": "Au (∥ b)", "relative_intensity": 19, "raman_active": false, "kinetic_energy": "O 51%, Ti 40%"}, {"frequency_cm-1": 420, "symmetry": "Ag", "relative_intensity": null, "raman_active": true, "kinetic_energy": "O 100%"}, {"frequency_cm-1": 421, "symmetry": "Bg", "relative_intensity": null, "raman_active": true, "kinetic_energy": "O 100%"}, {"frequency_cm-1": 425, "symmetry": "Ag", "relative_intensity": null, "raman_active": true, "kinetic_energy": "O 100%"}, {"frequency_cm-1": 440, "symmetry": "Bu (⊥ b)", "relative_intensity": 0, "raman_active": false, "kinetic_energy": "O 75%, Ti 20%"}, {"frequency_cm-1": 448, "symmetry": "Ag", "relative_intensity": null, "raman_active": true, "kinetic_energy": "O 100%", "motion": "stretches Ti–O and Co–O"}, {"frequency_cm-1": 448, "symmetry": "Bg", "relative_intensity": null, "raman_active": true, "kinetic_energy": "O 100%", "motion": "stretches Co–O and Ti–O"}, {"frequency_cm-1": 459, "symmetry": "Ag", "relative_intensity": null, "raman_active": true, "kinetic_energy": "O 100%", "motion": "stretches Co–O and Ti–O"}, {"frequency_cm-1": 468, "symmetry": "Au (∥ b)", "relative_intensity": 5, "raman_active": false, "kinetic_energy": "O 95%", "motion": "stretches Co–O"}, {"frequency_cm-1": 486, "symmetry": "Bu (⊥ b)", "relative_intensity": 0, "raman_active": false, "kinetic_energy": "O 94%", "motion": "stretches Ti–O and Co–O"}, {"frequency_cm-1": 499, "symmetry": "Au (∥ b)", "relative_intensity": 33, "raman_active": false, "kinetic_energy": "O 95%", "motion": "stretches Ti–O and Co–O"}, {"frequency_cm-1": 499, "symmetry": "Bg", "relative_intensity": null, "raman_active": true, "kinetic_energy": "O 100%"}, {"frequency_cm-1": 508, "symmetry": "Au (∥ b)", "relative_intensity": 10, "raman_active": false, "kinetic_energy": "O 94%", "motion": "stretches Ti–O and Co–O"}, {"frequency_cm-1": 514, "symmetry": "Bu (⊥ b)", "relative_intensity": 53, "raman_active": false, "kinetic_energy": "O 95%", "motion": "stretches Ti–O and Co–O"}, {"frequency_cm-1": 527, "symmetry": "Bu (⊥ b)", "relative_intensity": 35, "raman_active": false, "kinetic_energy": "O 96%", "motion": "stretches Ti–O and Co–O"}, {"frequency_cm-1": 545, "symmetry": "Au (∥ b)", "relative_intensity": 0, "raman_active": false, "kinetic_energy": "O 72%, Ti 27%", "motion": "stretches Ti–O"}, {"frequency_cm-1": 615, "symmetry": "Bg", "relative_intensity": null, "raman_active": true, "kinetic_energy": "O 98%", "motion": "stretches Co–O and Ti–O"}, {"frequency_cm-1": 679, "symmetry": "Bg", "relative_intensity": null, "raman_active": true, "kinetic_energy": "O 100%", "motion": "stretches Ti–O and Co–O"}, {"frequency_cm-1": 699, "symmetry": "Ag", "relative_intensity": null, "raman_active": true, "kinetic_energy": "O 100%", "motion": "stretches Ti–O and Co–O"}]}, "ground_state": {"method": "r²SCAN+U", "program": "dft", "energy_above_hull_meV_per_atom": 0, "magnetic_order": "antiferromagnetic"}, "notes_on_the_results": {"notes": ["The field's k-mesh was a little too coarse. So HSE06's response is corrected by half of the change that PBEsol+U shows from that mesh to a converged one, since HSE06's electronic permittivity changed by about that share in our tests. Uncorrected, the mean electronic permittivity is 4.85. In our tests HSE06's electronic permittivity was 5% below the measured one in MnO, and 7 to 25% below PBEsol+U's in four oxides.", "The second strongest line, at 362 cm⁻¹, is 98% as strong as the strongest, so a small error could make them change places.", "The Born charges, as means over directions and each element's atoms, are 4.31 for La, 2.36 for Co, 5.51 for Ti and −2.75 for O. A line's dipole needn't follow from the mean Born charges, since their principal values run from −3.77 to −2.02 for O.", "The remaining notes are on the crystal's structure and ground state.", "Learned potentials relaxed some other structures of this formula and put them higher, and DFT didn't calculate them, so one may still be lower."]}, "run_times": {"this_property": ["r²SCAN+U finite-difference Γ-point phonons with their ground state (40 atoms, 16 k-points, spin-polarised): 2.2 h on 16 vCPUs (AMD EPYC).", "r²SCAN+U single point with Berry-phase polarisation, 31 runs (40 atoms, 36 k-points, spin-polarised): 5.9 to 10 min each on 16 vCPUs (AMD EPYC), summing to 3.5 h.", "HSE06 single point (40 atoms, 9 k-points, spin-polarised): 14 min on 16 vCPUs (AMD EPYC).", "HSE06 DFPT permittivity and Born charges with their ground state (40 atoms, 9 k-points, spin-polarised): 41 min on 32 vCPUs (AMD EPYC).", "PBEsol+U single point, 2 runs (40 atoms, 16 k-points, spin-polarised): 64 s to 1.8 min each on 4 vCPUs (AMD EPYC).", "PBEsol+U single point (40 atoms, 80 k-points, spin-polarised): 40 s on 16 vCPUs (AMD EPYC).", "PBEsol+U search for the lowest filling of the orbitals (40 atoms, 9 k-points, spin-polarised, light settings): 4.7 min on 4 vCPUs (AMD EPYC).", "PBEsol+U single point with band energies, 3 runs (40 atoms, 80 k-points, spin-polarised): from 55 s (bands at 10 k-points) to 80 s (bands at 63 k-points) on 16 vCPUs (AMD EPYC), summing to 3.4 min.", "PBEsol+U DFPT permittivity and Born charges with their ground state (40 atoms, 9 k-points, spin-polarised): 4.8 min on 16 vCPUs (AMD EPYC).", "PBEsol+U DFPT permittivity and Born charges with their ground state (40 atoms, 32 k-points, 128-point k-mesh for the field's response in a reduced basis, spin-polarised): 12 min on 32 vCPUs (AMD EPYC).", "Together these used 126 vCPU-hours."]}}